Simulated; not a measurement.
{"formula": "Rb3FeBr5", "space_group": "Ibam", "property": "band gap", "method": {"name": "HSE06, without phonons or spin–orbit coupling", "program": "dft", "known_error": "In our tests on 44 magnetic insulators of 3d metals, HSE06 missed the measured gap, mostly an edge of absorption, by 0.7 eV on average, and was usually too wide."}, "notes": ["HSE06's band edges were sought on its k-mesh, at points where the ground state's bands lie at or near their edges, and where its own levels pointed to a narrower gap. So a place that symmetry doesn't fix is usually taken from those bands, and is only rough.", "Excitations within a partly filled d shell can absorb light far below this gap.", "Coordinates of k are in the reciprocal axes of the conventional cell.", "The remaining notes are on the crystal's structure and ground state.", "r²SCAN+U+rVV10 can choose the wrong magnetic order, or give one to a crystal that really has none.", "With a U, an order of the d orbitals can distort a crystal far more than it really does."], "caution": "The crystal's structure or ground state is in some doubt; see the notes after the results.", "structure": {"cell": {"a": 8.98, "b": 9.099, "c": 15.006}, "sites": [["Rb", "4a", 0, 0, 0.25], ["Rb", "8j", 0.1551, 0.3452, 0], ["Fe", "4b", 0.5, 0, 0.25], ["Br", "4c", 0, 0, 0], ["Br", "16k", 0.1492, 0.3457, 0.3491]], "relaxed_in": "r²SCAN+U+rVV10 (U = 2.5 eV on Fe)", "starting_structure": "a calculated one from the Alexandria database"}, "values": {"band_gap_eV": 3.58, "gap_type": "direct", "valence_top_at": "near k = (0, 0.33, 0)", "conduction_bottom_at": "near k = (0, 0.33, 0)", "least_direct_gap_eV": 3.58, "sizes_of_the_largest_moments_within_atomic_spheres_μB": {"Fe": 3.53}}, "ground_state": {"method": "r²SCAN+U+rVV10", "program": "dft", "energy_above_hull_meV_per_atom": 2, "band_gap_eV": 2.89, "magnetic_order": "antiferromagnetic", "kind_of_order_is_decided_in_this_method": false}, "notes_on_the_results": {"notes": ["The valence bands are as high at the zone-boundary point k = (0.5, 0.5, 0.5), to within 0.01 eV.", "The conduction bands are as low at the zone-boundary point k = (0, 0, 1), to within 0.01 eV.", "The remaining notes are on the crystal's structure and ground state.", "The crystal's relaxation began in space group I4/mcm with 18 atoms in the primitive cell, and didn't keep that symmetry.", "The magnetic order is undecided, since the lowest states are too close to rank with confidence.", "The gap depends on the order: in r²SCAN+U+rVV10 and on the same k-points, another state, with a net moment of 4.0 μB per formula unit, has a gap that is 0.10 eV narrower."]}, "run_times": {"this_property": ["HSE06 single point with band energies (18 atoms, 16 k-points, bands at 4 k-points, spin-polarised): 1.9 min on 16 vCPUs (Intel Xeon)."]}}